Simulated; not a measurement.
{"formula": "Hf2CoNi", "space_group": "P4/mmm", "property": "plasma frequency and Fermi velocity", "method": {"name": "r²SCAN", "program": "The DFT code and BoltzTraP2 26.3.1", "known_error": "In our tests on 28 metals, its plasma frequencies missed the measured ones by 13% in the median and were mostly too high, most of all in the magnets Fe and FeSn, at 1.7 and 2.6 times the measured."}, "notes": ["BoltzTraP2 interpolated the bands from 276 irreducible k-points. The sums over the Fermi surface are at 300 K, without spin–orbit coupling, averaged over magnetic domains. The plasma frequency is Drude's, unscreened. All electrons are taken to have one mean free path λ, which isn't calculated. Correlations that make electrons heavier are left out.", "These are the figures of the magnetic order that is given, and can change much with that order.", "The remaining notes are on the crystal's structure and ground state.", "r²SCAN puts the magnetic metals Cr, Fe and Co too low in energy beside many of their compounds, so one that has been made can seem unstable, most of all where that element is among its competing phases.", "r²SCAN can give a metal moments that are too large, or that the real one lacks, and can choose the wrong order."], "structure": {"cell": {"a": 4.48, "c": 3.16}, "sites": [["Hf", "2e", 0, 0.5, 0.5], ["Co", "1a", 0, 0, 0], ["Ni", "1c", 0.5, 0.5, 0]], "relaxed_in": "r²SCAN", "starting_structure": "a calculated one from the Alexandria database"}, "values": {"plasma_frequency_eV": 3.72, "rms_fermi_velocity_1e5_m_per_s": 3.43, "resistivity_times_mean_free_path_1e-16_ohm_m2": 13.2, "lowest_plasma_frequency_eV": 3.39, "highest_plasma_frequency_eV": 4.29, "resistivity_times_mean_free_path_along_best_axis_1e-16_ohm_m2": 10.1, "resistivity_times_mean_free_path_along_worst_axis_1e-16_ohm_m2": 15.7}, "ground_state": {"method": "r²SCAN", "program": "dft", "energy_above_hull_meV_per_atom": 76, "magnetic_order": "antiferromagnetic"}, "notes_on_the_results": {"notes": ["The plasma frequency is 3.39 eV in the ab plane and 4.29 along c, with a root mean square of 3.72. On their own k-mesh, these sums have 0.71 states per eV and atom at the Fermi level.", "The resistivity times λ is 15.7 × 10⁻¹⁶ Ω m² in the ab plane and 10.1 along c, with a harmonic mean of 13.2.", "The remaining notes are on the crystal's structure and ground state.", "Another structure of this formula, one built by analogy with a form of Zr₂CoNi, in space group Amm2, lies 11 meV per atom below the crystal."]}, "run_times": {"this_property": ["r²SCAN single point with band energies, 3 runs (8 atoms, 1,664 k-points, spin-polarised): from 46 s (bands at 276 k-points) to 2.6 min (bands at 115 k-points) on 16 vCPUs (Intel Xeon), summing to 5.0 min.", "BoltzTraP2, band interpolation and Boltzmann transport, 2 runs (8 atoms, 14 bands): 6 s (115 irreducible k-points) and 8 s (276 irreducible k-points) on 4 vCPUs (AMD EPYC).", "Together these used 81 vCPU-minutes."]}}